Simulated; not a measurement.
{"material": "In₂Se₃-oct on HfS₃", "family": "stacked monolayers of unlike semiconductors", "design": {"first": "HfS3", "second": "In2Se3-oct"}, "what": "The band offsets of one monolayer on another. The barrier for an electron is the second sheet's conduction edge less the first's, and for a hole the first's valence edge less the second's. Where a sheet's two faces are of different elements, the one named last faces the other sheet. A polar sheet's free structure may be given either way up. No sheet's stability was tested. Structures are Cartesian, in Å.", "method": "Each free sheet is relaxed in r²SCAN+rVV10 within its structure type, after a rough relaxation in PBEsol. Its band edges against the vacuum are HSE06's, with r²SCAN's shift by spin–orbit coupling. A slightly strained common cell, relaxed in r²SCAN+rVV10, adds the dipole that joining makes. It stands for a twisted or incommensurate stack, on which the spacing and binding depend. The sheets' mixing of states and screening of each other are left out, as are excitons, and an alloy is one ordered cell. All is in VASP, without spin polarisation.", "check_against_measurements": {"summary": "No barrier for electrons was scored against a measurement in this family. Five between dichalcogenides of Mo, W or Pt were missed by 0.07 eV on average (Baranowski 2017, Li 2021, Catanzaro 2023, Zhao 2024, Zhang 2025). The one that was found for another sheet, from MoS₂ into BN, is converted from two measurements for holes that disagree (Xing 2020, Huberich 2026), and the calculation is 1.3 eV under their mean. The barrier for holes failed its check, mostly through doubtful measurements that it missed by up to 2.8 eV, as from WSe₂ into SnS₂ (Zribi 2019). It was 0.4 to 0.5 eV too small into BN from three dichalcogenides (Ulstrup 2019, Sushko 2020, Magorrian 2022), and 0.4 too large from MoSe₂ into PbI₂ (Xiao 2020). From WS₂ into GaS it is 0.97 eV, against 0.58 for stoichiometric GaS and 0.92 for a sulphur-poor film (Lu 2021). The least change below is a guess from those misses. No binding energy was checked.", "properties": {"barrier for electrons": {"bar": "unchecked", "least_change_taken_as_resolved": "0.6 eV"}}, "failed": {"barrier for holes": "an error in a change of 1.12 eV, against a bar of 0.35 and 1.07 for predicting no change, mostly through three doubtful measurements among nine"}}, "caution": "Some of these results are doubtful; see the notes after them.", "first": {"name": "HfS3", "formula": "HfS3", "structure_type": "chains of trigonal prisms, like ZrSe₃", "edges_against_the_facing_vacuum_eV": {"r2SCAN": {"valence": -6.212, "conduction": -4.74}, "HSE06": {"valence": -6.55, "conduction": -4.603}, "HSE06_with_spin_orbit_shift": {"valence": -6.542, "conduction": -4.604}}, "edges_in_this_cell's_zone": ["0.25 Å⁻¹ from Γ", "Γ"], "gap_eV": 1.937, "least_direct_gap_eV": 1.941, "vacuum_rise_from_far_to_facing_side_eV": 0.0, "before_relaxing": {"symbols": ["Hf", "Hf", "S", "S", "S", "S", "S", "S"], "cell": [[3.627681, 0.0, 0.0], [0.0, 5.182528, 0.0], [0.0, 0.0, 19.890601]], "positions": [[2.720761, 0.718521, 11.319666], [0.90692, 3.279243, 8.570935], [0.90692, 4.841576, 12.849191], [0.90692, 0.702165, 9.474437], [2.720761, 3.295599, 10.416165], [0.90692, 1.742153, 12.890601], [2.720761, 2.255611, 7.0], [2.720761, 4.338716, 7.041411]]}, "relaxed": {"symbols": ["Hf", "Hf", "S", "S", "S", "S", "S", "S"], "cell": [[3.589597, 0.0, 0.0], [0.0, 5.108571, 0.0], [0.0, 0.0, 19.871308]], "positions": [[2.692198, 0.693097, 11.312253], [0.897399, 3.247617, 8.559054], [0.897399, 4.76112, 12.862485], [0.897399, 0.693672, 9.459936], [2.692198, 3.247043, 10.411372], [0.897399, 1.72512, 12.871308], [2.692198, 2.215595, 7.0], [2.692198, 4.288166, 7.008822]]}}, "second": {"name": "In2Se3-oct", "formula": "In2Se3", "structure_type": "the polar α form, whose octahedral In is nearer the other sheet for oct, and whose tetrahedral In for tet", "edges_against_the_facing_vacuum_eV": {"r2SCAN": {"valence": -6.705, "conduction": -5.499}, "HSE06": {"valence": -6.989, "conduction": -5.432}, "HSE06_with_spin_orbit_shift": {"valence": -6.934, "conduction": -5.43}}, "edges_in_this_cell's_zone": ["Γ", "Γ"], "gap_eV": 1.504, "least_direct_gap_eV": 1.504, "vacuum_rise_from_far_to_facing_side_eV": 1.433, "before_relaxing": {"symbols": ["Se", "In", "Se", "In", "Se"], "cell": [[4.0348, 0.0, 0.0], [-2.0174, 3.494239, 0.0], [0.0, 0.0, 20.217328]], "positions": [[0.0, 0.0, 7.0], [0.0, 2.329493, 8.199109], [0.0, 2.329493, 10.819109], [2.0174, 1.164746, 12.018218], [0.0, 0.0, 13.217328]]}, "relaxed": {"symbols": ["Se", "In", "Se", "In", "Se"], "cell": [[4.032916, 0.0, 0.0], [-2.016458, 3.492607, 0.0], [0.0, 0.0, 20.744168]], "positions": [[0.0, 0.0, 7.0], [-0.0, 2.328405, 8.237844], [-0.0, 2.328405, 10.748834], [2.016458, 1.164202, 12.42927], [0.0, 0.0, 13.744168]]}}, "alignment": "type II, with electrons in In₂Se₃-oct and holes in HfS₃, 1.20 eV apart", "barriers_from_first_into_second_eV": {"electron": -0.737, "hole": 0.304}, "stack": {"principal_strains": [[0.0301, -0.0015], [0.0015, -0.0276]], "spacing_A": 3.426, "rigid_binding_meV_per_A2": 14.42, "rise_of_second_sheet_by_the_dipole_eV": 0.089, "before_relaxing": {"symbols": ["Hf", "Hf", "S", "S", "S", "S", "S", "S", "Hf", "Hf", "S", "S", "S", "S", "S", "S", "Hf", "Hf", "S", "S", "S", "S", "S", "S", "Hf", "Hf", "S", "S", "S", "S", "S", "S", "Hf", "Hf", "S", "S", "S", "S", "S", "S", "Hf", "Hf", "S", "S", "S", "S", "S", "S", "Hf", "Hf", "S", "S", "S", "S", "S", "S", "Hf", "Hf", "S", "S", "S", "S", "S", "S", "Se", "In", "Se", "In", "Se", "Se", "In", "Se", "In", "Se", "Se", "In", "Se", "In", "Se", "Se", "In", "Se", "In", "Se", "Se", "In", "Se", "In", "Se", "Se", "In", "Se", "In", "Se", "Se", "In", "Se", "In", "Se", "Se", "In", "Se", "In", "Se", "Se", "In", "Se", "In", "Se", "Se", "In", "Se", "In", "Se", "Se", "In", "Se", "In", "Se"], "cell": [[10.446073, 0.0, 0.0], [0.389246, 14.44468, 0.0], [0.0, 0.0, 29.954476]], "positions": [[0.927578, 8.125132, 11.312253], [3.587991, 9.930718, 8.559054], [5.135407, 9.930718, 12.862485], [0.976821, 9.930718, 9.459936], [3.538749, 8.125132, 10.411372], [2.031381, 9.930718, 12.871308], [2.48419, 8.125132, 7.0], [4.6032, 8.125132, 7.008822], [6.150614, 8.125132, 11.312253], [8.811028, 9.930718, 8.559054], [10.358443, 9.930718, 12.862485], [6.199858, 9.930718, 9.459936], [8.761785, 8.125132, 10.411372], [7.254417, 9.930718, 12.871308], [7.707226, 8.125132, 7.0], [9.826236, 8.125132, 7.008822], [0.830266, 4.513962, 11.312253], [3.49068, 6.319548, 8.559054], [5.038095, 6.319548, 12.862485], [0.87951, 6.319548, 9.459936], [3.441437, 4.513962, 10.411372], [1.934069, 6.319548, 12.871308], [2.386878, 4.513962, 7.0], [4.505888, 4.513962, 7.008822], [6.053303, 4.513962, 11.312253], [8.713716, 6.319548, 8.559054], [10.261132, 6.319548, 12.862485], [6.102546, 6.319548, 9.459936], [8.664474, 4.513962, 10.411372], [7.157105, 6.319548, 12.871308], [7.609914, 4.513962, 7.0], [9.728925, 4.513962, 7.008822], [0.732955, 0.902792, 11.312253], [3.393368, 2.708378, 8.559054], [4.940784, 2.708378, 12.862485], [0.782198, 2.708378, 9.459936], [3.344126, 0.902792, 10.411372], [1.836758, 2.708378, 12.871308], [2.289567, 0.902792, 7.0], [4.408577, 0.902792, 7.008822], [5.955991, 0.902792, 11.312253], [8.616405, 2.708378, 8.559054], [10.16382, 2.708378, 12.862485], [6.005235, 2.708378, 9.459936], [8.567162, 0.902792, 10.411372], [7.059794, 2.708378, 12.871308], [7.512603, 0.902792, 7.0], [9.631613, 0.902792, 7.008822], [1.024889, 11.736302, 11.312253], [3.685303, 13.541888, 8.559054], [5.232718, 13.541888, 12.862485], [1.074133, 13.541888, 9.459936], [3.63606, 11.736302, 10.411372], [2.128692, 13.541888, 12.871308], [2.581501, 11.736302, 7.0], [4.700511, 11.736302, 7.008822], [6.247926, 11.736302, 11.312253], [8.908339, 13.541888, 8.559054], [10.455755, 13.541888, 12.862485], [6.297169, 13.541888, 9.459936], [8.859097, 11.736302, 10.411372], [7.351728, 13.541888, 12.871308], [7.804538, 11.736302, 7.0], [9.923548, 11.736302, 7.008822], [8.225618, 11.988374, 22.954476], [7.533546, 9.799786, 21.716632], [7.533546, 9.799786, 19.205642], [5.997989, 11.550657, 17.525206], [8.225618, 11.988374, 16.210308], [9.069103, 8.048916, 22.954476], [8.377031, 5.860328, 21.716632], [8.377031, 5.860328, 19.205642], [6.841474, 7.611199, 17.525206], [9.069103, 8.048916, 16.210308], [9.912588, 4.109458, 22.954476], [9.220516, 1.92087, 21.716632], [9.220516, 1.92087, 19.205642], [7.684959, 3.671741, 17.525206], [9.912588, 4.109458, 16.210308], [4.462432, 13.301527, 22.954476], [3.77036, 11.112939, 21.716632], [3.77036, 11.112939, 19.205642], [2.234803, 12.86381, 17.525206], [4.462432, 13.301527, 16.210308], [5.305917, 9.362069, 22.954476], [4.613845, 7.173481, 21.716632], [4.613845, 7.173481, 19.205642], [3.078288, 8.924352, 17.525206], [5.305917, 9.362069, 16.210308], [6.149402, 5.422611, 22.954476], [5.45733, 3.234023, 21.716632], [5.45733, 3.234023, 19.205642], [3.921773, 4.984894, 17.525206], [6.149402, 5.422611, 16.210308], [6.992887, 1.483153, 22.954476], [6.690061, 13.739244, 21.716632], [6.690061, 13.739244, 19.205642], [4.765258, 1.045435, 17.525206], [6.992887, 1.483153, 16.210308], [1.542731, 10.675222, 22.954476], [0.850659, 8.486634, 21.716632], [0.850659, 8.486634, 19.205642], [9.761175, 10.237504, 17.525206], [1.542731, 10.675222, 16.210308], [2.386216, 6.735764, 22.954476], [1.694144, 4.547175, 21.716632], [1.694144, 4.547175, 19.205642], [10.60466, 6.298046, 17.525206], [2.386216, 6.735764, 16.210308], [3.229701, 2.796305, 22.954476], [2.537629, 0.607717, 21.716632], [2.537629, 0.607717, 19.205642], [1.002072, 2.358588, 17.525206], [3.229701, 2.796305, 16.210308], [0.31, 0.17, 22.954476], [10.453247, 12.426092, 21.716632], [10.453247, 12.426092, 19.205642], [8.91769, 14.176963, 17.525206], [0.31, 0.17, 16.210308]]}, "relaxed": {"symbols": ["Hf", "Hf", "S", "S", "S", "S", "S", "S", "Hf", "Hf", "S", "S", "S", "S", "S", "S", "Hf", "Hf", "S", "S", "S", "S", "S", "S", "Hf", "Hf", "S", "S", "S", "S", "S", "S", "Hf", "Hf", "S", "S", "S", "S", "S", "S", "Hf", "Hf", "S", "S", "S", "S", "S", "S", "Hf", "Hf", "S", "S", "S", "S", "S", "S", "Hf", "Hf", "S", "S", "S", "S", "S", "S", "Se", "In", "Se", "In", "Se", "Se", "In", "Se", "In", "Se", "Se", "In", "Se", "In", "Se", "Se", "In", "Se", "In", "Se", "Se", "In", "Se", "In", "Se", "Se", "In", "Se", "In", "Se", "Se", "In", "Se", "In", "Se", "Se", "In", "Se", "In", "Se", "Se", "In", "Se", "In", "Se", "Se", "In", "Se", "In", "Se", "Se", "In", "Se", "In", "Se"], "cell": [[10.446073, 0.0, 0.0], [0.389246, 14.44468, 0.0], [0.0, 0.0, 30.055931]], "positions": [[0.920172, 8.122721, 11.270522], [3.586235, 9.931097, 8.555374], [5.153881, 9.961464, 12.790853], [0.97404, 9.930444, 9.430249], [3.539385, 8.124264, 10.391861], [2.018254, 9.899754, 12.804074], [2.503507, 8.141535, 7.000336], [4.57705, 8.10949, 7.009369], [6.152254, 8.127945, 11.273778], [8.809303, 9.930959, 8.554632], [10.391955, 9.950308, 12.835659], [6.202196, 9.931253, 9.429283], [8.762091, 8.125599, 10.396003], [7.224815, 9.909329, 12.845905], [7.726463, 8.141371, 7.0], [9.800085, 8.109444, 7.009281], [0.821871, 4.510061, 11.270966], [3.489365, 6.319534, 8.555369], [5.066344, 6.343278, 12.82898], [0.875557, 6.318148, 9.429104], [3.442, 4.512649, 10.394353], [1.921011, 6.291548, 12.786001], [2.406189, 4.530098, 7.000272], [4.479778, 4.498369, 7.009288], [6.050267, 4.518678, 11.275465], [8.712483, 6.320072, 8.554973], [10.295256, 6.334229, 12.839648], [6.101601, 6.320768, 9.431401], [8.663841, 4.514726, 10.394199], [7.138754, 6.306349, 12.822992], [7.629146, 4.530374, 7.000386], [9.702719, 4.498194, 7.009557], [0.73486, 0.897747, 11.275872], [3.391823, 2.708595, 8.555472], [4.976044, 2.722714, 12.833486], [0.781282, 2.705653, 9.431426], [3.344787, 0.903028, 10.394813], [1.811142, 2.690748, 12.824285], [2.308784, 0.918959, 7.000065], [4.382386, 0.887299, 7.009451], [5.961923, 0.906905, 11.272162], [8.614839, 2.708725, 8.55569], [10.184982, 2.712388, 12.815587], [6.003229, 2.71085, 9.431571], [8.568499, 0.901749, 10.393712], [7.049031, 2.706553, 12.811556], [7.531939, 0.919331, 7.000426], [9.605495, 0.887136, 7.009684], [1.027387, 11.732886, 11.275281], [3.683316, 13.542475, 8.555355], [5.257832, 13.564664, 12.793382], [1.074065, 13.540166, 9.43222], [3.636476, 11.73704, 10.392571], [2.10437, 13.520406, 12.841691], [2.600704, 11.752538, 7.000004], [4.674268, 11.720721, 7.009576], [6.25867, 11.738756, 11.270457], [8.90636, 13.541971, 8.555235], [10.478467, 13.551429, 12.814567], [6.298545, 13.543501, 9.429568], [8.861399, 11.734899, 10.395695], [7.329913, 13.532365, 12.835349], [7.823885, 11.752817, 7.000118], [9.897494, 11.720655, 7.009426], [8.214813, 11.993141, 23.053129], [7.549652, 9.7905, 21.787708], [7.526964, 9.804379, 19.278668], [5.99535, 11.555135, 17.585126], [8.239611, 11.979804, 16.231278], [9.058473, 8.05353, 23.053811], [8.392994, 5.854759, 21.784327], [8.368169, 5.863018, 19.275491], [6.840742, 7.609806, 17.583598], [9.079701, 8.045477, 16.227199], [9.899778, 4.114552, 23.050261], [9.237652, 1.91208, 21.782732], [9.211332, 1.924842, 19.273998], [7.678102, 3.671553, 17.580366], [9.92535, 4.110708, 16.237989], [4.450949, 13.305496, 23.05535], [3.788435, 11.104264, 21.787486], [3.763973, 11.116562, 19.280261], [2.223239, 12.874496, 17.590413], [4.471049, 13.292056, 16.255594], [5.293171, 9.365803, 23.055773], [4.628465, 7.163867, 21.786679], [4.608433, 7.177096, 19.28077], [3.066563, 8.932673, 17.59412], [5.320491, 9.346175, 16.259217], [6.138551, 5.427326, 23.055931], [5.474077, 3.22736, 21.787468], [5.450972, 3.235893, 19.279896], [3.914024, 4.987881, 17.590715], [6.159234, 5.406142, 16.249081], [6.981517, 1.487243, 23.052776], [6.705701, 13.730505, 21.786365], [6.683907, 13.743743, 19.278141], [4.757253, 1.05019, 17.58861], [7.003429, 1.4687, 16.242866], [1.529928, 10.681802, 23.053568], [0.868276, 8.481992, 21.784989], [0.838863, 8.490232, 19.277111], [9.745553, 10.239433, 17.576981], [1.552091, 10.682008, 16.255067], [2.371987, 6.742167, 23.053255], [1.711658, 4.538721, 21.78574], [1.684843, 4.551181, 19.278821], [10.58951, 6.306619, 17.578652], [2.401249, 6.739683, 16.257463], [3.218018, 2.801193, 23.055471], [2.556589, 0.599355, 21.787738], [2.527722, 0.611083, 19.281036], [0.993986, 2.36688, 17.584409], [3.24354, 2.790748, 16.25024], [0.298533, 0.176676, 23.055001], [10.471186, 12.421975, 21.785167], [10.44321, 12.428621, 19.277431], [8.909916, 14.174825, 17.575575], [0.324951, 0.17465, 16.245174]]}}, "notes_on_the_results": {"warnings": ["One barrier is too near zero for this method to settle the type of alignment."]}, "run_times": ["r²SCAN+rVV10 relaxation of a free sheet in VASP, on 9×6 k-points (8 atoms): 1,474 s on 16 vCPUs (AMD EPYC).", "r²SCAN and HSE06 bands of a free sheet in VASP, on 14×10 k-points (8 atoms): 429 s on 60 vCPUs (Intel Xeon).", "r²SCAN bands of a free sheet with spin–orbit coupling in VASP, on 14×10 k-points (8 atoms): 334 s on 60 vCPUs (AMD EPYC).", "r²SCAN+rVV10 relaxation of a free sheet in VASP, on 8×8 k-points (5 atoms): 721 s on 16 vCPUs (AMD EPYC).", "r²SCAN and HSE06 bands of a free sheet in VASP, on 12×12 k-points (5 atoms): 525 s on 16 vCPUs (Intel Xeon).", "r²SCAN bands of a free sheet with spin–orbit coupling in VASP, on 24×24 k-points (5 atoms): 746 s on 16 vCPUs (AMD EPYC).", "r²SCAN+rVV10 search for the stack's spacing in VASP, on 2×2 k-points (119 atoms): 2,055 s on 60 vCPUs (AMD EPYC).", "r²SCAN+rVV10 relaxation of the stack in VASP, on 2×2 k-points (119 atoms): 3,423 s on 60 vCPUs (Intel Xeon).", "r²SCAN+rVV10 energy and dipole of the stack in VASP, on 2×2 k-points (119 atoms): 1,022 s on 60 vCPUs (Intel Xeon).", "r²SCAN+rVV10 energy and dipole of the stack's lower sheet in VASP, on 2×2 k-points (64 atoms): 1,057 s on 60 vCPUs (AMD EPYC).", "r²SCAN+rVV10 energy and dipole of the stack's upper sheet in VASP, on 2×2 k-points (55 atoms): 406 s on 60 vCPUs (Intel Xeon)."]}